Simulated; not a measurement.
{"formula": "Cu2ZrTe3", "space_group": "C2/m", "property": "point defect", "of": {"defect": "Nb on Zr's site"}, "method": {"name": "HSE06 supercell at one k-point, with the atoms held where r²SCAN+rVV10 left them after a search in PBEsol, and corrected for its size", "program": "VASP 6.6.1, with our DFT code for the band gap and the permittivities, and pydefect 0.10.1 for the correction", "known_error": "Twenty donors' levels were 0.13 eV from measured ones on average, but the eight deeper than 0.1 eV were 0.3 off and the worst 1.2; those tests had no host whose gap r²SCAN closes."}, "notes": ["Charges from +1 to −3 were calculated, in a supercell of 48 atoms whose images lie 10.9 Å apart. There, at one mean-value k-point, away from Γ, VASP relaxed 20 defect structures with PBEsol, and then, with r²SCAN+rVV10, the best at each charge that the defect held. A relaxation stops, often at its first step in the second functional, once it is predicted to gain under 4 meV more in the first or 8 meV in the second, and that gain is counted. One that runs out of steps may have up to 50 meV left. The size correction (after Kumagai and Oba) uses a static permittivity of 11 to 21 by axis, from our DFT code's perturbation theory with r²SCAN. That functional gives this crystal next to no gap, so the permittivity is a rough one, from a coarse k-mesh that avoids the points of high symmetry, and with the response to a field in HSE06.", "Only the nearest neighbours are listed, so longer bonds may be left out.", "The remaining notes are on the crystal's structure and ground state.", "r²SCAN+rVV10 puts Cu's and Ag's filled d levels too high, so such a compound's gap is typically 0.6 to 1.1 eV too narrow, and can close."], "caution": "Some of these results are doubtful; see the notes after them.", "values": {"host_band_gap_eV": 0.3, "stable_charges": [0], "transition_levels": []}, "structure": {"cell": {"a": 20.375, "b": 4.062, "c": 7.289, "beta": 98.83}, "sites": [["Cu", "4i", 0.0487, 0, 0.1482], ["Cu", "4i", 0.2857, 0, 0.576], ["Zr", "4i", 0.3539, 0, 0.9493], ["Te", "4i", 0.079, 0, 0.8171], ["Te", "4i", 0.2499, 0, 0.2204], ["Te", "4i", 0.4154, 0, 0.6372]], "relaxed_in": "r²SCAN+rVV10", "starting_structure": "a calculated one from the Materials Project"}, "ground_state": {"method": "r²SCAN+rVV10", "program": "our DFT code", "energy_above_hull_meV_per_atom": 0, "magnetic_order": "none"}, "notes_on_the_results": {"notes": ["VASP then ran HSE06 on three of the defect's structures and on the perfect cell, with the atoms held. Those are the states that were stable in r²SCAN or might become so, with any other spin that lay lowest in PBEsol but that neither of the two could hold, and the hybrid hasn't tested any other charge. The valence-band top is the perfect cell's highest level, moved by r²SCAN's step from its k-point to the true top, and the gap of 0.3 eV is HSE06's by our DFT code. Spin–orbit coupling is left out, and may narrow that gap by up to a few tenths of an eV.", "The defect is neutral at every Fermi level, with no level found in the gap. No positive state was found to be stable in the gap (though the crossing (+1/0) lies only 0.06 eV inside the valence band). No negative state was found to be stable in the gap (though the crossing (0/−1) lies only 0.30 eV inside the conduction band).", "Counting from the valence-band top, the study from r²SCAN+rVV10's energies, in the same gap, has (+1/0) at 0.11 eV.", "At a charge of 0, with one unpaired electron and 85% of the atoms' spin on one Nb, it has 6 Te at 2.69 to 3.09 Å and 3 Cu at 2.84 to 3.02 Å, where Zr had 6 Te at 2.76 to 3.11 Å and 3 Cu at 2.86 to 3.00 Å.", "Where Nb has a partly filled d or f shell, its levels are less sure, since its structures and spins come from semilocal functionals, and a hybrid too can misplace such a shell. At a charge of −1 the extra electrons spread widely from each of the search's usual starting structures that settled in PBEsol, whose conduction band lies too low. A DX centre isn't ruled out.", "In r²SCAN+rVV10 the crystal's bands meet or nearly do, so its step to the valence-band top is rough."]}, "run_times": {"this_property": ["Our DFT code, r²SCAN single point (12 atoms, 36 k-points): 10 s on 4 vCPUs (AMD EPYC).", "Our DFT code, r²SCAN single point (12 atoms, 360 k-points): 16 s on 16 vCPUs (AMD EPYC).", "Our DFT code, r²SCAN single point with band energies, 3 runs (12 atoms, 160 k-points): from 10 s (bands at 21 k-points) to 22 s (bands at 233 k-points) on 16 vCPUs (AMD EPYC), summing to 43 s.", "Our DFT code, r²SCAN single point with band energies (12 atoms, 80 k-points, bands at 4 k-points): 20 s on 4 vCPUs (AMD EPYC).", "Our DFT code, HSE06 single point with band energies, 4 runs (12 atoms, 64 k-points): from 6.2 min (bands at 3 k-points) to 8.2 min (bands at 11 k-points) on 16 vCPUs (AMD EPYC), summing to 30 min.", "Our DFT code, HSE06 single point (12 atoms, 64 k-points): 3.6 min on 16 vCPUs (AMD EPYC).", "Our DFT code, r²SCAN DFPT permittivity and Born charges with their ground state, stopped by an error (12 atoms, 36 k-points): 4.5 min on 16 vCPUs (AMD EPYC).", "Our DFT code, HSE06 DFPT permittivity and Born charges with their ground state (12 atoms, 36 k-points): 46 min on 32 vCPUs (AMD EPYC).", "Our DFT code, r²SCAN DFPT Γ-point phonons with their ground state (12 atoms, 36 k-points): 19 min on 16 vCPUs (AMD EPYC).", "pydefect, finite-size charge corrections, 25 runs: 2 to 3 s each on 4 vCPUs (AMD EPYC), summing to 62 s.", "Its runs, timed or not, include those on the perfect crystal, and the semilocal search for the defect's structures."]}}